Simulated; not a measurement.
{"formula": "Nd5O4(TeO3)2Cl3", "space_group": "C2/m", "property": "refractive index and optical absorption", "method": {"name": "r²SCAN by independent particles, moved to HSE06's gap, without excitons, local fields, phonons or spin–orbit coupling", "program": "our DFT code"}, "notes": ["If p, d or f levels of Te form a band edge, spin–orbit coupling mixes them, which can brighten a weak or forbidden transition, though not one that parity forbids, and can shrink the spread between polarisations. The 4f electrons of Nd are held in the core, so every transition from or to them is missing, and the real crystal can absorb light below these onsets.", "Coordinates of k are in the reciprocal axes of the conventional cell.", "The remaining notes are on the crystal's structure and ground state.", "Nd is calculated as trivalent, with its 4f electrons held in the core, so their moment and levels are left out. Its PAW file is pslibrary's, regenerated with an added f projector that was set by agreement with VASP.", "The gap in r²SCAN is usually too narrow, but the 4f levels that are left out, above all Pr's and Tb's, can really lie inside a wide gap, and make the real one narrower still.", "The ground state's values with spin–orbit coupling are our DFT code's without it, plus the changes that VASP finds in r²SCAN, since our DFT code can't add it with our PAW files that hold 4f electrons in the core."], "values": {"refractive_index_at_long_wavelengths": 1.93, "electronic_permittivity": 3.74, "refractive_index_at_589_nm": 1.97, "refractive_index_at_589_nm_by_polarisation": {"at 22° from c": 1.92, "along b": 1.97, "at 22° from a": 2.02}, "birefringence_at_long_wavelengths": 0.091, "birefringence_at_589_nm": 0.099, "abbe_number": 35, "onset_of_direct_absorption_at_1_per_μm_eV": 5.14, "onset_above_band_gap_eV": 0.36, "onset_of_direct_absorption_at_10_per_μm_eV": 5.76, "direct_absorption_at_589_nm_per_μm": 0, "efficiency_of_an_ideal_solar_cell_0.5_μm_thick_by_direct_absorption_percent": 0.0}, "structure": {"cell": {"a": 12.762, "b": 5.668, "c": 10.196, "beta": 90.32}, "sites": [["Nd", "2a", 0, 0, 0], ["Nd", "4i", 0.2908, 0, 0.1052], ["Nd", "4i", 0.3985, 0, 0.7684], ["Te", "4i", 0.0854, 0, 0.6733], ["Cl", "2d", 0, 0.5, 0.5], ["Cl", "4i", 0.1624, 0, 0.3491], ["O", "4i", 0.2246, 0, 0.7192], ["O", "8j", 0.052, 0.2415, 0.7957], ["O", "8j", 0.1456, 0.2534, 0.058]], "relaxed_in": "r²SCAN", "starting_structure": "a calculated one from the Materials Project"}, "ground_state": {"method": "r²SCAN", "program": "our DFT code", "energy_above_hull_meV_per_atom": 0, "magnetic_order_without_4f_moments": "none"}, "notes_on_the_results": {"notes": ["Every transition is moved up by 0.95 eV, which makes the least direct gap 4.96 eV, as in HSE06. The band gap in HSE06 is 4.78 eV, and without phonons nothing is absorbed between the two.", "The transition across r²SCAN's least direct gap, at the zone-boundary point k = (0.5, 0.5, −0.5), is weak: its Kane energy 2|p|²/m is 0.11 eV, as a mean over polarisations. The first transition at that point whose mean Kane energy is 1 eV or more lies 1.51 eV higher.", "Some polarisation reaches 1 per μm at 5.13 eV, and at 5.31 eV all of them do, a spread of 0.18 eV. The first polarisation lies along b and the last at 34° from c, 90° apart.", "Up to 12 eV, the mean ε₂, smoothed, has peaks of 3.2 at 6.3 eV and 6.0 at 10.4 eV.", "The onsets share the error of HSE06's gap. In our tests on crystals other than halides to which it gave 4 to 6 eV, HSE06 missed 14 measured band gaps by 0.4 eV on average, nearly always too narrow, and 28 edges of absorption by as much, either way."], "on_the_method": {"known_error": "We have no test with 4f electrons held in the core, and in our tests on 54 other crystals with direct gaps over 1.2 eV, it missed the refractive index measured below the gap by 3% on average."}}, "run_times": {"this_property": ["Our DFT code, HSE06 single point with band energies (20 atoms, 24 k-points, bands at 8 k-points): 4.0 min on 16 vCPUs (AMD EPYC).", "Our DFT code, r²SCAN single point with independent-particle optics, 2 runs (20 atoms, 60 k-points): 36 s (1 k-point for the optics, 65 empty bands) and 13 min (98 empty bands) on 4 vCPUs (AMD EPYC).", "Together these used 2.0 vCPU-hours."]}}